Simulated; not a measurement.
{"formula": "VIr", "space_group": "Cmcm", "property": "electric field gradients and quadrupole couplings", "method": {"name": "r²SCAN", "program": "dft", "known_error": "These runs use's own PAW data, which differ from the ground state's."}, "notes": ["The gradients are for atoms at rest. Vzz is the tensor's principal value of largest size. A coupling is the size of eQVzz/h, for the isotope's tabulated quadrupole moment Q (Stone, IAEA, INDC(NDS)-0833, 2021). A site's number counts its element's sites in the structure's order.", "Spin–orbit coupling is left out, which can move the gradients at and beside Ir. In our tests it moved some heavy elements' by next to nothing, and Bi's in Bi₂Se₃ by over half."], "caution": "Some of these results are doubtful; see the notes after them.", "values": {"sites": {"V1": {"Vzz_1e21_V_per_m2": 3.49, "asymmetry": 0.31, "isotope": "51V", "quadrupole_coupling_size_MHz": 4.38, "highest_NQR_line_MHz": 0.93}, "V2": {"Vzz_1e21_V_per_m2": -3.15, "asymmetry": 0.22, "isotope": "51V", "quadrupole_coupling_size_MHz": 3.97, "highest_NQR_line_MHz": 0.846}, "Ir": {"Vzz_1e21_V_per_m2": 5.86, "asymmetry": 0.3, "Vzz_axis": "towards a neighbouring V", "isotope": "191Ir", "quadrupole_coupling_size_MHz": 116, "highest_NQR_line_MHz": 58.6}}}, "structure": {"cell": {"a": 6.969, "b": 7.753, "c": 4.048}, "sites": [["V", "4c", 0, 0.0918, 0.25], ["V", "4c", 0, 0.6678, 0.25], ["Ir", "8g", 0.2181, 0.3756, 0.25]], "relaxed_in": "r²SCAN", "starting_structure": "a calculated one from the Materials Project"}, "ground_state": {"method": "r²SCAN", "program": "dft", "energy_above_hull_meV_per_atom": 12, "magnetic_order": "none", "kind_of_order_is_decided_in_this_method": false}, "notes_on_the_results": {"notes": ["By Löwdin's projections in the DFT code, Ir's d orbitals hold 7.93 electrons, and dxy + dx²−y² − (dxz + dyz)/2 − dz² is +0.02, with z along the axis of Vzz. These counts move charge from anions to cations, so they compare only between sites with like neighbours, and to about 0.03 electron. A positive imbalance makes Vzz more positive, but uneven p orbitals, which aren't counted, often outweigh it.", "The gradient at Ir is less sure than the known error says.", "At V1 and V2, a coarser mesh of k-points may change the gradient by up to a quarter, or by 0.04 × 10²¹ V/m² where it is small.", "The remaining notes are on the crystal's structure and ground state.", "The crystal lies 12 meV per atom above another structure of this formula, a measured one (COD 2310206) in space group Cmmm."]}, "run_times": {"this_property": ["r²SCAN single point with electric field gradients (8 atoms, 3,840 k-points): 3.8 min on 4 vCPUs (Intel Xeon).", "r²SCAN single point with electric field gradients on a coarser k-mesh as a check (8 atoms, 1,728 k-points): 28 s on 4 vCPUs (Intel Xeon).", "r²SCAN single point (8 atoms, 768 k-points): 17 s on 4 vCPUs (AMD EPYC).", "Together these used 18 vCPU-minutes."]}}